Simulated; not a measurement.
{"property": "binding energies and charge levels of a defect pair", "host": "hafnon, HfSiO₄", "formula": "HfSiO4", "space_group": "I4_1/amd", "defect": "Al on a site of Si next to La on a site of Hf", "symbol": "Al_Si–La_Hf", "method": "The defects' values and the gaps are calculated by DFT, and not measured. The main ones are the hybrid HSE06's, with PBE0's and r²SCAN's beside them where those were obtained. The program is the DFT code, a plane-wave PAW code, at 420 eV, with one mean-value k-point in each supercell. In every functional the cell is held at r²SCAN's lattice, and the host's sites and the distances between them are r²SCAN's. At each charge r²SCAN relaxed many starts in the small cell (sites, bonds made or broken, spins and random moves), and the best of those in the main cell. HSE06 then relaxed the best few at the charges that might be stable, with further starts where a carrier might settle on one atom. PBE0, whose gap is wider, relaxed HSE06's lowest states again. Charged cells have Kumagai and Oba's correction (Phys. Rev. B 89, 195205), by our own code, with the static permittivity. Band edges are the perfect crystal's in the same functional, a hybrid's from a coarse mesh plus r²SCAN's change to a fine one, and they aren't shifted to the measured gap. HSE06 also relaxed the pair's best r²SCAN state with more holes in bonds between anions. That wasn't done for its separate parts, so its bindings at positive charges and with the lowest Fermi level are null. r²SCAN's values, in either cell, are of its own lowest states, which may lack those bonds. Some of the pair's states weren't run in PBE0 or the large cell. A hybrid's band edges have the atoms where its own relaxed perfect supercell has them. As a check of the size, r²SCAN's lowest structures were relaxed again in the large cell. There is no spin–orbit coupling, dispersion term or vibrational energy. Each run's spin is collinear and fixed. Open shells with no net spin were tried only on dangling bonds in a covalent crystal, or where some moments had turned over by themselves. Holes on separate anions were mostly tried only with parallel spins, so their net spin is undecided.", "known_error": "Against 60 measured levels of pairs, most of them in Si and none a deep one in an oxide, this method's HSE06 missed by 0.09 eV on average and by at most 0.42, so close levels or spins may be in the wrong order, and 14 of the 60 came out metastable or at or beyond a band's edge. Against 18 measured binding energies HSE06 missed by 0.21 eV on average and by at most 0.74, nearly always binding too strongly. Other functionals' values weren't checked against measurements. Levels in wide-gap oxides and nitrides are probably less sure, since they move with the share of exact exchange. The large cell moved about 95% of r²SCAN's levels and bindings by 0.09 eV or less, though it tends to move a layered host's further. Searching 61 defects again, with three times the random moves, found a lower state in HSE06 for 5 of them, by 0.2 to 0.5 eV, and at 7 of 183 stable charges.", "definitions": "The two parts are nearest neighbours of their kinds of site, and an interstitial lies beside its partner or on an atom beside it. A binding energy is the separate parts' energy less the pair's, so it's positive where they attract. At a fixed charge the parts share it in the cheapest way that their counted states allow, which may leave a hole (h⁺) or an electron (e⁻) to the crystal. At a given Fermi level each has its own stable charge, and electrons come and go at that level. A neutral defect is the lowest of its neutral state and its charged ones with their carriers given to the crystal, at the band's edge or self-trapped. Each charge has the lowest sites, shape and spin that were found for it, so a level may join states on unlike sites. Levels are thermodynamic. Stable charges, structures and unlabelled values are HSE06's. A level at or just beyond an edge is of a localised state, and may lie inside the real gap, above all where HSE06's is too narrow. Another functional's values are for the same charges, from its own valence band, and may lie outside its own gap. They're left out where no such state was obtained in it, or its lowest isn't counted. A state isn't counted if a carrier has over 30% of its weight spread on the far half of the atoms, so shallow, hydrogen-like levels are missing, and such a donor or acceptor shows as charged across the gap. Nor is one in which the host breaks down at an extreme charge, by joining its anions with more holes than the parts bring or by further atoms leaving their sites, though most that have a milder charge's shape do count, as do most pairs with v_O at +2. Such states weren't searched in full. A state's energy is its cell's less the perfect cell's, with its electrons exchanged at the valence band's top and no reservoir for its atoms. Its nearest atoms are in Å from its middle. An atom's moment is the spin in its share of the cell, which can be a neighbour's dangling bond's. A small v is a vacancy.", "notes_with_values_in_HSE06_unless_they_name_another_method": ["Some of these results are doubtful; see the notes after them."], "band_gap_eV": {"HSE06": 7.24, "PBE0": 8.01, "r2SCAN": 6.0}, "binding_energies": {"at_fixed_charge": [{"reaction": "Al_Si(0) + La_Hf(+1) → Al_Si–La_Hf(+1)", "binding_eV": null}, {"reaction": "Al_Si(0) + La_Hf(0) → Al_Si–La_Hf(0)", "binding_eV": {"HSE06": 0.22, "r2SCAN": -0.02}}, {"reaction": "Al_Si(0) + La_Hf(-1) → Al_Si–La_Hf(-1)", "binding_eV": {"HSE06": 0.08, "PBE0": 0.07, "r2SCAN": -0.03, "r2SCAN_in_the_large_cell": -0.03}}, {"reaction": "Al_Si(-1) + La_Hf(-1) → Al_Si–La_Hf(-2)", "binding_eV": {"HSE06": -0.47, "PBE0": -0.47, "r2SCAN": -0.46, "r2SCAN_in_the_large_cell": -0.45}}], "by_fermi_level_in_HSE06": [{"fermi_level": "the valence band's top", "reaction": "Al_Si(+1) + La_Hf(+1) + e⁻ → Al_Si–La_Hf(+1)", "binding_eV": null}, {"fermi_level": "mid-gap", "reaction": "Al_Si(-1) + La_Hf(-1) → Al_Si–La_Hf(-2)", "binding_eV": {"HSE06": -0.47}}, {"fermi_level": "the conduction band's bottom", "reaction": "Al_Si(-1) + La_Hf(-1) → Al_Si–La_Hf(-2)", "doubt": "Undecided, since in HSE06 it would move by -0.5 eV with the rearranged states that aren't counted.", "binding_eV": {"HSE06": -0.47}}], "between_neutral_defects_in_HSE06": {"binding_eV": {"HSE06": 0.22}, "with_their_carriers_in_the_crystal": []}, "further_apart_in_r2SCAN": {"charge": -2, "about": "Some pairings beyond nearest neighbours, on the nearest pair's kinds of site, each relaxed once at its spin, with no search. A negative energy means that it's bound more strongly.", "pairings": [{"sites_apart_Å": 4.65, "energy_above_the_nearest_pair_eV": {"r2SCAN": -0.3}}]}}, "stable_charges_in_HSE06": [1, 0, -1, -2], "charge_transition_levels": [{"transition": "(+1/0)", "above_valence_band_eV": {"HSE06": 0.26, "r2SCAN": -0.15}, "below_conduction_band_in_HSE06_eV": 6.98}, {"transition": "(0/-1)", "above_valence_band_eV": {"HSE06": 0.67, "r2SCAN": 0.13, "r2SCAN_in_the_large_cell": 0.15}, "below_conduction_band_in_HSE06_eV": 6.57}, {"transition": "(-1/-2)", "above_valence_band_eV": {"HSE06": 1.19, "PBE0": 1.58, "r2SCAN": 0.58, "r2SCAN_in_the_large_cell": 0.59}, "below_conduction_band_in_HSE06_eV": 6.05}], "parts_alone": {"Al_Si": {"stable_charges_in_HSE06": [1, 0, -1], "charge_transition_levels": [{"transition": "(+1/0)", "above_valence_band_eV": {"HSE06": 0.2, "PBE0": 0.59}, "below_conduction_band_in_HSE06_eV": 7.04}, {"transition": "(0/-1)", "above_valence_band_eV": {"HSE06": 0.65, "PBE0": 1.04, "r2SCAN": 0.15, "r2SCAN_in_the_large_cell": 0.17}, "below_conduction_band_in_HSE06_eV": 6.59}]}, "La_Hf": {"stable_charges_in_HSE06": [1, 0, -1], "charge_transition_levels": [{"transition": "(+1/0)", "above_valence_band_eV": {"HSE06": 0.34, "PBE0": 0.72, "r2SCAN": -0.12}, "below_conduction_band_in_HSE06_eV": 6.9}, {"transition": "(0/-1)", "above_valence_band_eV": {"HSE06": 0.53, "PBE0": 0.91, "r2SCAN": 0.12}, "below_conduction_band_in_HSE06_eV": 6.71}]}}, "states": [{"method": "HSE06", "charge": 2, "stable_for_fermi_levels_eV": null, "net_spin_μB": 2, "structure": "One Al lies 0.35 Å from a 4-fold site of Si, with 4 O at 1.65 to 1.75 Å. One La lies on an 8-fold site of Hf, with 8 O at 2.29 to 2.59 Å. Those two atoms are 3.83 Å apart. Of the host's other atoms, these have drawn together: O–O from 2.43 to 1.51 Å. Its largest moments, in μB, are 0.58 on O, 0.47 on O, 0.45 on O and 0.31 on O.", "energy_eV": {"HSE06": 9573.291}, "of_which_Kumagai_Oba_correction_eV": 0.438}, {"method": "HSE06", "charge": 1, "stable_for_fermi_levels_eV": [0.0, 0.26], "net_spin_μB": 1, "structure": "One Al lies 0.35 Å from a 4-fold site of Si, with 4 O at 1.64 to 1.75 Å. One La lies on an 8-fold site of Hf, with 8 O at 2.29 to 2.59 Å. Those two atoms are 3.84 Å apart. Of the host's other atoms, these have drawn together: O–O from 2.43 to 1.51 Å. Its largest moments, in μB, are 0.56 on O and 0.31 on O.", "energy_eV": {"HSE06": 9573.277}, "of_which_Kumagai_Oba_correction_eV": 0.131, "nearest_atoms": ["Al 1.69 -0.01 0.91", "La -1.69 0.01 -0.91", "O 1.53 -1.31 1.90", "O 1.49 1.28 1.90", "O 2.40 0.00 -0.67", "O 0.88 -0.03 -0.64", "O -3.95 -0.01 -0.52", "O -1.73 -2.25 -1.29", "O -1.72 2.41 -1.22", "O -0.47 0.00 -3.01", "O -3.01 0.01 -2.96", "O -1.68 1.23 1.21", "O -1.66 -1.30 1.16", "Hf 1.52 -0.01 3.71", "O -1.99 4.75 -1.64", "O 0.39 -3.41 6.18"], "next_state_found": {"method": "HSE06", "higher_by_eV": {"HSE06": 0.2}, "net_spin_μB": 1, "structure": "One Al lies 0.36 Å from a 4-fold site of Si, with 4 O at 1.64 to 1.75 Å. One La lies on an 8-fold site of Hf, with 8 O at 2.28 to 2.60 Å. Those two atoms are 3.85 Å apart. Of the host's other atoms, these have drawn together: O–O from 2.43 to 1.51 Å. Its largest moments, in μB, are 0.46 on O and 0.40 on O."}}, {"method": "HSE06", "charge": 0, "stable_for_fermi_levels_eV": [0.26, 0.67], "net_spin_μB": 0, "structure": "One Al lies 0.35 Å from a 4-fold site of Si, with 4 O at 1.64 to 1.74 Å. One La lies on an 8-fold site of Hf, with 8 O at 2.29 to 2.59 Å. Those two atoms are 3.83 Å apart. Of the host's other atoms, these have drawn together: O–O from 2.43 to 1.51 Å.", "energy_eV": {"HSE06": 9573.537}, "of_which_Kumagai_Oba_correction_eV": 0, "nearest_atoms": ["Al 1.69 0.01 0.90", "La -1.69 -0.01 -0.90", "O 1.51 -1.29 1.88", "O 1.51 1.30 1.89", "O 2.40 0.01 -0.68", "O 0.89 0.00 -0.65", "O -1.76 2.25 -1.28", "O -1.75 -2.27 -1.29", "O -3.97 0.00 -0.52", "O -1.69 -1.28 1.18", "O -1.69 1.27 1.18", "O -0.47 0.00 -3.01", "O -3.02 -0.01 -2.96", "Hf 1.51 0.01 3.70"], "next_state_found": {"method": "HSE06", "higher_by_eV": {"HSE06": 0.16}, "net_spin_μB": 2, "structure": "One Al lies on a 4-fold site of Si, with 4 O at 1.68 to 1.76 Å. One La lies on an 8-fold site of Hf, with 8 O at 2.30 to 2.55 Å. Those two atoms are 3.18 Å apart. Its largest moments, in μB, are 0.71 on O, 0.69 on O and 0.21 on O."}}, {"method": "HSE06", "charge": -1, "stable_for_fermi_levels_eV": [0.67, 1.19], "net_spin_μB": 1, "structure": "One La lies on an 8-fold site of Hf, with 8 O at 2.30 to 2.48 Å. One Al lies on a 4-fold site of Si, with 4 O at 1.69 to 1.75 Å. Those two atoms are 3.64 Å apart. Its largest moments, in μB, are 0.71 on O and 0.11 on O.", "energy_eV": {"HSE06": 9574.205}, "of_which_Kumagai_Oba_correction_eV": 0.149, "nearest_atoms": ["La -1.64 0.01 -0.79", "Al 1.64 -0.01 0.79", "O 0.70 0.07 -0.61", "O 1.51 -1.25 1.94", "O 1.57 1.27 1.92", "O 3.10 -0.24 -0.13", "O -1.73 2.28 -1.16", "O -1.71 -2.27 -1.17", "O -3.95 0.00 -0.41", "O -1.68 1.29 1.30", "O -1.68 -1.28 1.30", "O -0.45 0.00 -2.95", "O -3.00 0.01 -2.86", "Hf 1.57 0.02 3.71"], "next_state_found": {"method": "HSE06", "higher_by_eV": {"HSE06": 0.03}, "net_spin_μB": 1, "structure": "One La lies on an 8-fold site of Hf, with 8 O at 2.28 to 2.47 Å. One Al lies on a 4-fold site of Si, with 4 O at 1.69 to 1.79 Å. Those two atoms are 3.92 Å apart. Its largest moments, in μB, are 0.79 on O."}}, {"method": "HSE06", "charge": -2, "stable_for_fermi_levels_eV": [1.19, 7.24], "net_spin_μB": 0, "structure": "One La lies on an 8-fold site of Hf, with 8 O at 2.24 to 2.48 Å. One Al lies on a 4-fold site of Si, with 4 O at 1.70 to 1.73 Å. Those two atoms are 3.70 Å apart.", "energy_eV": {"HSE06": 9575.397}, "of_which_Kumagai_Oba_correction_eV": 0.552, "nearest_atoms": ["La -1.69 0.00 -0.76", "Al 1.69 0.00 0.76", "O 0.53 0.01 -0.49", "O 2.95 0.00 -0.41", "O 1.59 -1.25 1.94", "O 1.59 1.25 1.94", "O -1.74 2.29 -1.11", "O -1.73 -2.29 -1.11", "O -4.00 0.00 -0.37", "O -0.43 0.00 -2.87", "O -3.01 0.00 -2.84", "O -1.72 -1.29 1.35", "O -1.72 1.29 1.35"], "next_state_found": {"method": "HSE06", "higher_by_eV": {"HSE06": 0.05}, "net_spin_μB": 0, "structure": "One Al lies on a 4-fold site of Si, with 4 O at 1.72 Å. One La lies on an 8-fold site of Hf, with 8 O at 2.32 to 2.48 Å. Those two atoms are 3.03 Å apart."}}, {"method": "HSE06", "charge": -3, "stable_for_fermi_levels_eV": null, "net_spin_μB": 1, "structure": "One La lies on an 8-fold site of Hf, with 8 O at 2.31 to 2.48 Å. One Al lies on a 4-fold site of Si, with 4 O at 1.71 to 1.72 Å. Those two atoms are 3.03 Å apart. Its largest moments, in μB, are 0.62 on Hf.", "energy_eV": {"HSE06": 9583.114}, "of_which_Kumagai_Oba_correction_eV": 1.2}, {"method": "HSE06", "charge": -4, "stable_for_fermi_levels_eV": null, "net_spin_μB": 0, "structure": "One La lies on an 8-fold site of Hf, with 8 O at 2.33 to 2.51 Å, 1 Al at 2.91 Å and 1 Si at 2.98 Å. One Al lies on a 4-fold site of Si, with 4 O at 1.77 to 1.82 Å and 1 Si at 2.47 Å. Those two atoms are 2.91 Å apart. Of the host's other atoms, these have drawn apart: Si–O from 1.62 to 2.82 Å.", "energy_eV": {"HSE06": 9590.427}, "of_which_Kumagai_Oba_correction_eV": 2.112}], "search": {"charges_tried": [-4, -3, -2, -1, 0, 1, 2], "r2SCAN_relaxations_in_the_small_cell": 373, "r2SCAN_relaxations_in_the_main_cell": 44, "HSE06_relaxations": 41}, "host_crystal": {"lattice": "relaxed in r²SCAN", "primitive_cell_Å": ["3.2908 3.2908 2.9857", "-3.2908 -3.2908 2.9857", "3.2908 -3.2908 -2.9857"], "atoms_Å": ["Hf 0.0000 -1.6454 0.7464", "Hf 3.2908 -1.6454 2.2393", "Si 3.2908 -1.6454 -0.7464", "Si 0.0000 -1.6454 3.7321", "O 3.2908 -2.8605 -1.8219", "O 0.0000 -0.4302 4.8076", "O 1.2151 -1.6454 2.6566", "O 2.0756 -1.6454 0.3291", "O 0.0000 -3.7210 1.1637", "O 3.2908 0.4302 1.8219", "O -1.2151 -1.6454 2.6566", "O 4.5059 -1.6454 0.3291"], "static_permittivity_in_r2SCAN_xx_yy_zz": [11.6, 11.6, 11.6], "supercells": {"small": {"atoms": 96, "nearest_image_Å": 11.1}, "main": {"atoms": 180, "nearest_image_Å": 13.7, "matrix": [[3, 1, 1], [-1, 0, 2], [-2, -3, -2]], "k_point": [0.23, -0.23, 0.25]}, "large": {"atoms": 360, "nearest_image_Å": 15.9}}}, "notes_on_the_results": {"notes_with_values_in_HSE06_unless_they_name_another_method": ["Al_Si–La_Hf(+1) has more bonds between the host's anions than at -2, so its further holes may be held by the rearranged host as much as by the defect.", "In HSE06, for Fermi levels from 0.00 to 1.09 eV, the atoms of Al_Si–La_Hf are lowest at the charge +2, by up to 2.35 eV, with an atom on or near another's site. That is taken as another defect and isn't counted, so the charges that are given as stable there are only metastable. There: One O lies 0.84 Å from a 4-fold site of Si, with 1 O at 1.24 Å and 1 La at 2.88 Å. One La lies on an 8-fold site of Hf, with 8 O at 2.28 to 2.88 Å. One Al lies between the sites, with 4 O at 1.69 to 1.80 Å. A 3-fold site of O is empty, 1.57 Å from the O, 2.25 Å from the La and 3.14 Å from the Al.", "Al_Si(-5) has a state in which atoms of the host have left their sites to take the further electrons, which isn't counted. It would lie under the more positive charges for a Fermi level above 7.19 eV.", "Al_Si(-4) has a state in which atoms of the host have left their sites to take the further electrons, which isn't counted. It would lie under the more positive charges for a Fermi level above 7.16 eV.", "Al_Si(+2) has a state in which atoms of the host have joined or left their sites to take the further holes, which isn't counted. It would lie under the less positive charges for a Fermi level below 0.84 eV.", "As the cell gives it, La_Hf would also take the charge -3 within 0.3 eV of the conduction band. That isn't counted, as those electrons may be the host's own, and so may those of any level as near to that band.", "La_Hf(-5) has a state in which atoms of the host have left their sites to take the further electrons, which isn't counted. It would lie under the more positive charges for a Fermi level above 7.22 eV.", "La_Hf(-4) has a state in which atoms of the host have left their sites to take the further electrons, which isn't counted. It would lie under the more positive charges for a Fermi level above 7.15 eV."]}, "run_times": ["search of many r²SCAN relaxations, four at a time, in the small cell, 9 runs (96 atoms): 928 to 3,160 s each on 16 vCPUs (AMD EPYC).", "r²SCAN relaxation, in the main cell, 46 runs: 76 to 574 s each on 8 vCPUs (AMD EPYC, Intel Xeon).", "HSE06 band edges, in the primitive cell (12 atoms): 20 s on 32 vCPUs (AMD EPYC).", "r²SCAN band edges, in the primitive cell, 2 runs (12 atoms): 6 to 15 s each on 32 vCPUs (AMD EPYC).", "HSE06 relaxation, in the main cell, 32 runs: 7 to 59 s each on one H100.", "r²SCAN relaxation, in the large cell, 6 runs: 5 to 13 s each on one H100.", "PBE0 relaxation, in the main cell, 6 runs: 7 to 24 s each on one H100.", "PBE0 band edges, in the primitive cell (12 atoms): 15 s on 32 vCPUs (AMD EPYC).", "HSE06 relaxation, in the main cell, 10 runs: 630 to 3,071 s each on 16 vCPUs (Intel Xeon).", "HSE06 band edges, in the primitive cell (12 atoms): 34 s on 16 vCPUs (Intel Xeon).", "PBE0 band edges, in the primitive cell (12 atoms): 17 s on 16 vCPUs (Intel Xeon)."]}